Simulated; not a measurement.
{"formula": "Ra2La(CO3)3F", "space_group": "P2_1/m", "property": "relaxed structure and formation energy", "method": {"name": "r²SCAN", "program": "dft", "known_error": "On oxides and halides in our tests, it missed measured formation enthalpies by 0.07 eV per atom and volumes by 1% on average."}, "notes": ["A learned potential took the relaxation's first steps, and DFT finished it. No distortion of lower symmetry was looked for, except any that an order of spins or orbitals brings, so the crystal may be unstable against one.", "The values with spin–orbit coupling rest on a further run, with no atom moved. All the others leave it out.", "The hull is built from a list of measured and predicted phases of these elements, in the same method. Most of those were relaxed by a learned potential and then loosely by DFT, which in a few left the potential's cell as it was.", "A label such as Ra1 counts that element's sites, in the structure's order.", "Our list of phases has no other structure of this formula, so none was compared.", "Nearly all the compounds of Ra from which the hull is built are copies of like elements' compounds, so a missing competing phase is likelier than usual.", "Radium has no stable isotope, so this crystal is radioactive.", "The gap in r²SCAN is typically 20 to 30% too narrow, by our tests."], "structure": {"cell": {"a": 6.758, "b": 5.17, "c": 13.434, "beta": 102.33}, "sites": [["Ra", "2e", 0.2154, 0.25, 0.4245], ["Ra", "2e", 0.2734, 0.25, 0.0839], ["La", "2e", 0.2285, 0.25, 0.739], ["C", "2e", 0.6698, 0.25, 0.3687], ["C", "2e", 0.7456, 0.25, 0.0756], ["C", "2e", 0.7898, 0.25, 0.773], ["O", "2e", 0.6151, 0.25, 0.7958], ["O", "2e", 0.8059, 0.25, 0.3138], ["O", "2e", 0.8605, 0.25, 0.0116], ["O", "4f", 0.1176, 0.5363, 0.2367], ["O", "4f", 0.3189, 0.5338, 0.8948], ["O", "4f", 0.3975, 0.5328, 0.6066], ["F", "2e", 0.987, 0.25, 0.576]], "relaxed_in": "r²SCAN", "before_relaxation": {"source": "a guess, made by putting other elements into another crystal's structure, with its cell estimated from like compounds, by learned potentials and a fit to DFT's volumes", "space_group": "P2_1/m", "cell": {"a": 6.757, "b": 5.202, "c": 13.392, "beta": 102.62}, "sites": [["Ra", "2e", 0.2165, 0.25, 0.4228], ["Ra", "2e", 0.2747, 0.25, 0.0854], ["La", "2e", 0.2311, 0.25, 0.7402], ["C", "2e", 0.6679, 0.25, 0.3678], ["C", "2e", 0.7468, 0.25, 0.0734], ["C", "2e", 0.7914, 0.25, 0.7718], ["O", "2e", 0.6149, 0.25, 0.7933], ["O", "2e", 0.7971, 0.25, 0.3088], ["O", "2e", 0.8619, 0.25, 0.0091], ["O", "4f", 0.115, 0.5375, 0.237], ["O", "4f", 0.3163, 0.5342, 0.8965], ["O", "4f", 0.3964, 0.5336, 0.6054], ["F", "2e", 0.9857, 0.25, 0.5745]]}}, "values": {"formation_energy_eV_per_atom": -2.607, "energy_above_hull_meV_per_atom": 1, "cohesive_energy_eV_per_atom": 6.12, "band_gap_eV": 4.73, "gap_is_direct": true, "least_direct_gap_eV": 4.73, "density_g_per_cm3": 5.72, "volume_Å3_per_atom": 14.33, "magnetic_order": "none", "formation_energy_with_spin_orbit_eV_per_atom": -2.605, "band_gap_with_spin_orbit_eV": 4.67, "least_direct_gap_with_spin_orbit_eV": 4.67, "dimensions_of_bonding": 3, "is_polar": false, "nearest_neighbours_Å": {"C–O": 1.28, "La–F": 2.44, "Ra–O": 2.75, "Ra–F": 2.8}, "neighbours": {"Ra1": "3 F (1 at 2.80 and 2 at 2.92 Å) and 7 O at 2.85 to 2.96 Å", "Ra2": "11 O at 2.75 to 3.06 Å", "La": "1 F at 2.44 Å and 9 O at 2.52 to 2.73 Å", "C1, C2 and C3": "3 O at 1.28 to 1.30 Å", "O1, O4, O5 and O6": "1 C at 1.28 to 1.29 Å, 1 La at 2.52 to 2.73 Å and 2 Ra at 2.88 to 3.06 Å", "O2": "1 C at 1.30 Å, 2 La at 2.68 Å and 1 Ra at 2.85 Å", "O3": "1 C at 1.28 Å and 3 Ra (1 at 2.75 and 2 at 2.94 Å)", "F": "1 La at 2.44 Å and 3 Ra (1 at 2.80 and 2 at 2.92 Å)"}, "shortest_distances_of_other_pairs_Å": {"Ra–C": 3.22}, "lowest_mixture_of_other_formulas": [{"formula": "Ra3La2(CO3)5F2", "space_group": "C2/m", "share_of_atoms": 0.844, "formation_energy_eV_per_atom": -2.649, "structure_is_by_analogy": true}, {"formula": "RaCO3", "space_group": "Pnma", "share_of_atoms": 0.156, "formation_energy_eV_per_atom": -2.386, "structure_is_by_analogy": true}], "energy_above_that_mixture_meV_per_atom": 1}, "notes_on_the_results": {"notes": ["Through its 7 O and 3 F, Ra1 shares faces with 3 La, edges with 5 Ra and 1 C, and corners with 2 Ra, 2 La and 5 C. Through its 11 O, Ra2 shares edges with 7 Ra, 3 La and 5 C, and corners with 2 La and 1 C. Through its 9 O and 1 F, La shares faces with 3 Ra, edges with 3 Ra and 3 C, and corners with 4 Ra, 2 La and 3 C. Through its 3 O, C1 shares edges with 1 Ra and 2 La, and corners with 3 Ra. Through its 3 O, C2 shares edges with 3 Ra, and corners with 1 Ra and 2 La. Through its 3 O, C3 shares edges with 2 Ra and 1 La, and corners with 2 Ra and 1 La.", "The formation energy is relative to bcc Ra, double hcp La, graphite, O₂ molecules and F₂ molecules.", "The relaxed crystal is itself among the listed phases, one built by analogy with a form of Ba₂LaC₃O₉F.", "No moments survive from a start with parallel spins.", "The band gap is direct, at the zone-boundary point k = (0.5, 0, 0). The valence bands are as high at the zone-boundary point k = (0.5, 0, −0.5), to within 0.01 eV. Here k is in the reciprocal axes of the conventional cell."]}, "run_times": {"relaxation_and_ground_state": ["The learned potential PET-MAD, first guess at the structure, which DFT may not use (32 atoms): 16 s on 4 vCPUs (AMD EPYC).", "r²SCAN single point, 2 runs (32 atoms): 15 s (105 k-points) and 49 s (24 k-points, spin-polarised) on 16 vCPUs.", "r²SCAN single point (32 atoms, 12 k-points): 33 s on 4 vCPUs (Intel Xeon).", "r²SCAN relaxation (32 atoms, 24 k-points, 10 steps): 2.4 min on 16 vCPUs (Intel Xeon).", "r²SCAN single point with band energies, 2 runs (32 atoms, 24 k-points): 10 s (bands at 23 k-points) and 46 s (bands at 74 k-points) on 16 vCPUs.", "r²SCAN+SOC single point with band energies (32 atoms, 12 k-points, bands at 11 k-points): 2.5 min on 16 vCPUs (AMD EPYC).", "Together these used 1.9 vCPU-hours."]}}